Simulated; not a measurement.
{"reaction": "GaCl2(OMe) → GaCl(OMe) + Cl", "what": "Loss of Cl from dichloro(methoxo)gallium as a radical, in the gas", "ligands": {"OMe": "methoxo"}, "about": "Each species is calculated as one uncharged molecule in vacuum, in its lowest form found, whatever its form in a real solid, liquid or vapour. Molecules are chosen to fill series, and some have never been made.", "series": ["Loss of Cl from MCl2(OMe) as a radical, in the gas", "Loss of X from Ga(OMe)X2 as a radical, in the gas", "Loss of Cl from GaCl2Z as a radical, in the gas"], "method": {"program": "The DFT code, in Gaussian basis sets, with all electrons and scalar relativity (X2C).", "structures": "Shapes, conformers and spins were searched with the learned potential OrbMol-v2. The lowest few of each spin were then relaxed in PBE0-D3(BJ), which also gave the harmonic vibrations. That used x2c-TZVPPall on C and H, and the energies' basis on other atoms.", "energies": "Single points on those structures, each with a search for lower electronic states, in x2c-TZVPPall (quadruple zeta from K on) with added diffuse functions, and with no counterpoise correction. Open shells are unrestricted, and so is a singlet where that lowers it. Each species has the spin that is lowest in ωB97M-V, which is the main method. ωB97M(2) is a double hybrid.", "CCSD(T)": "On restricted Hartree–Fock orbitals, in x2c-TZVPPall, plus MP2's change on going to x2c-QZVPPall with added diffuse functions. Hf to Hg instead have cc-pwCVTZ-PP and cc-pwCVQZ-PP, with core potentials. The valence is correlated, with any shells just under it, and the rest is frozen. It isn't extrapolated to a complete basis.", "thermal_terms": "An ideal gas at 1 bar, of rigid rotors with PBE0-D3(BJ)'s unscaled harmonic vibrations. The entropy of modes under about 100 cm⁻¹ is damped by Grimme's formula. Only one conformer counts, so entropies and free energies of floppy molecules are rough. All the methods share these terms, and the spin–orbit shift.", "charges_and_bond_orders": "Intrinsic charges and spin populations come from the DFT code's own form of intrinsic atomic orbitals, and bond orders are Wiberg–Mayer indices in similar orbitals.", "spin_orbit_coupling": "Only degenerate radicals' first-order lowering is counted, from their PBE0 orbitals, or for a free atom from the DFT code's built-in PBE atom."}, "check_against_measurements": "This reaction counts as unchecked, as the check had too few cases like it. On 36 measured main-group bond enthalpies (nearly all to H, halogens or alkyls, and none of them to Ga or In), ωB97M-V is off by a mean of 10 kJ/mol (3.1%), and passes the marks that were set beforehand.", "check_of_the_search": "Of 139 random reactions that were searched again, with 2.5 times the effort and other random starts, 0 of 263 species and 2 of 32 saddles came out over 4 kJ/mol lower. The largest fall in a barrier was 41 kJ/mol (13%). The reaction enthalpies moved by a mean of 0.1 kJ/mol (0.04%). That leaves out 1 whose repeat hadn't ended.", "products_less_reactants": {"enthalpy_at_298_K_kJ_per_mol": {"ωB97M-V": 409.3, "PBE0-D3(BJ)": 403.3, "r²SCAN-D4": 402.8, "ωB97M(2)": 412.2, "CCSD(T)": 412.6}, "agreement": "The 5 values agree on its sign. They span 10 kJ/mol, or 2% of ωB97M-V's.", "its_parts_kJ_per_mol": {"ωB97M-V electronic energy": 416.3, "spin–orbit shift": -3.7, "PBE0-D3(BJ) zero-point energy": -6.1, "heating to 298 K": 2.8}, "PBE0-D3(BJ)_entropy_at_298_K_J_per_mol_K": 140, "ωB97M-V_Gibbs_energy_at_1_bar_kJ_per_mol": {"298 K": 368, "500 K": 339, "700 K": 311}, "D3(BJ)_dispersion's_part_of_PBE0's_value_kJ_per_mol": 5.2}, "the_broken_bond_in_PBE0-D3(BJ)": {"ligand": "Cl", "distances_Å": {"Ga–Cl": 2.115}, "bond_order": 0.97, "relaxed_force_constant_N_per_m": 253, "ligand's_intrinsic_charge_e": -0.31, "ligand's_Bader_charge_e": -0.56, "electronic_energy_to_part_the_unrelaxed_fragments_kJ_per_mol": 414, "their_relaxation_afterwards_kJ_per_mol": {"the rest": -5, "the ligand": 0}}, "ceilings_on_the_rate": {"method": "A rough ceiling, as no path was searched: the equilibrium constant, times the rate at which the two products would rejoin if every collision of hard spheres 5 Å across did so, and at most kT/h. A barrier to rejoining, a change of spin or the need to line up makes the real rate lower, perhaps by powers of ten. It's the forward rate alone, in the high-pressure limit, so a small molecule at a reactor's pressure can be far slower, and a surface far faster. The rates aren't checked against measurements, and an error of 10 kJ/mol changes one 8-fold at 300 °C. The methods share their entropies, whose error can be tenfold too, and isn't in the spread.", "200 °C": {"log10_of_the_rate_per_s": {"ωB97M-V": -28.0, "PBE0-D3(BJ)": -27.4, "r²SCAN-D4": -27.3, "ωB97M(2)": -28.3, "CCSD(T)": -28.4}, "spread_across_methods_in_powers_of_ten": 1.1, "in_ωB97M-V": {"set_by": "the products' parting", "ΔH_kJ_per_mol": 409, "log10_of_the_prefactor_of_exp(−ΔH/RT)_per_s": 17.2}}, "300 °C": {"log10_of_the_rate_per_s": {"ωB97M-V": -20.2, "PBE0-D3(BJ)": -19.6, "r²SCAN-D4": -19.6, "ωB97M(2)": -20.4, "CCSD(T)": -20.5}, "spread_across_methods_in_powers_of_ten": 0.9, "in_ωB97M-V": {"set_by": "the products' parting", "ΔH_kJ_per_mol": 409, "log10_of_the_prefactor_of_exp(−ΔH/RT)_per_s": 17.2}}, "400 °C": {"log10_of_the_rate_per_s": {"ωB97M-V": -14.6, "PBE0-D3(BJ)": -14.2, "r²SCAN-D4": -14.1, "ωB97M(2)": -14.9, "CCSD(T)": -14.9}, "spread_across_methods_in_powers_of_ten": 0.8, "in_ωB97M-V": {"set_by": "the products' parting", "ΔH_kJ_per_mol": 409, "log10_of_the_prefactor_of_exp(−ΔH/RT)_per_s": 17.1}}}, "species": [{"species": "GaCl2(OMe)", "name": "dichloro(methoxo)gallium", "formula": "CH3Cl2GaO", "spin": "singlet", "starts_relaxed": {"by the learned potential": 24, "by DFT, until clearly higher": 3}, "in_PBE0-D3(BJ)": {"bonds_to_the_centre": [{"ligand": "Cl", "count": 1, "distances_Å": {"Ga–Cl": 2.1}, "bond_order": 1.01, "relaxed_force_constant_N_per_m": 273, "ligand's_intrinsic_charge_e": -0.28}, {"ligand": "Cl", "count": 1, "distances_Å": {"Ga–Cl": 2.115}, "bond_order": 0.97, "relaxed_force_constant_N_per_m": 253, "ligand's_intrinsic_charge_e": -0.31}, {"ligand": "OMe", "count": 1, "distances_Å": {"Ga–O": 1.749}, "bond_order": 0.87, "relaxed_force_constant_N_per_m": 413, "ligand's_intrinsic_charge_e": -0.4}], "angles_degrees": {"Cl–Ga–Cl": [121], "Cl–Ga–O": [119, 120]}, "centre's_charge_e": {"intrinsic": 0.98, "Bader": 1.71}, "dipole_moment_D": 1.56, "highest_filled_level_eV": -8.56, "orbital_gap_eV": 6.88, "zero_point_energy_kJ_per_mol": 116.8, "entropy_at_298_K_J_per_mol_K": 373, "strongest_harmonic_infrared_bands_[cm⁻¹,km/mol]": [[462, 100], [654, 67], [1113, 208], [3022, 64], [3104, 24]], "atoms_Å": "Ga 0.000 0.000 0.000; Cl -1.110 -0.347 -1.749; Cl -0.954 0.148 1.882; C 2.566 0.402 0.996; O 1.737 0.167 -0.125; H 3.107 1.341 0.850; H 2.009 0.467 1.936; H 3.293 -0.409 1.081"}}, {"species": "GaCl(OMe)", "name": "chloro(methoxo)gallium", "formula": "CH3ClGaO", "spin": "doublet", "⟨S²⟩_in_ωB97M-V": 0.755, "starts_relaxed": {"by the learned potential": 32, "by DFT, until clearly higher": 4}, "in_PBE0-D3(BJ)": {"bonds_to_the_centre": [{"ligand": "Cl", "count": 1, "distances_Å": {"Ga–Cl": 2.158}, "bond_order": 1.03, "relaxed_force_constant_N_per_m": 205, "ligand's_intrinsic_charge_e": -0.31}, {"ligand": "OMe", "count": 1, "distances_Å": {"Ga–O": 1.788}, "bond_order": 0.93, "relaxed_force_constant_N_per_m": 302, "ligand's_intrinsic_charge_e": -0.38}], "angles_degrees": {"Cl–Ga–O": [115]}, "centre's_charge_e": {"intrinsic": 0.69, "Bader": 1.15}, "centre's_intrinsic_spin_population": 0.67, "dipole_moment_D": 2.92, "highest_filled_level_eV": -6.72, "orbital_gap_eV": 3.03, "zero_point_energy_kJ_per_mol": 110.7, "entropy_at_298_K_J_per_mol_K": 347, "strongest_harmonic_infrared_bands_[cm⁻¹,km/mol]": [[388, 66], [569, 52], [1112, 189], [3014, 90], [3078, 38]], "atoms_Å": "Ga 0.000 0.000 0.000; Cl 0.031 -1.613 -1.434; C -1.923 1.640 1.320; O -1.630 0.616 0.400; H -1.828 1.297 2.355; H -1.289 2.523 1.187; H -2.960 1.945 1.156"}}, {"species": "Cl", "name": "chlorine atom", "formula": "Cl", "smiles": "[Cl]", "spin": "doublet", "⟨S²⟩_in_ωB97M-V": 0.752}], "run_times": ["search over shapes, conformers and spins, with the learned potential OrbMol-v2, 2 runs (7 to 8 atoms): 24 to 32 s each on 4 vCPUs (AMD EPYC, Intel Xeon).", "PBE0-D3(BJ) relaxations and vibrations, in the DFT code, 3 runs (1 to 8 atoms): 5 to 254 s each on 4 vCPUs (AMD EPYC, Intel Xeon).", "single points in four functionals, with PBE0's charges and bond orders, in the DFT code, 3 runs (1 to 8 atoms): 7 to 62 s each on 4 vCPUs (AMD EPYC, Intel Xeon).", "CCSD(T) in a triple-zeta basis, and MP2 in a quadruple-zeta one, in the DFT code, 2 runs (7 to 8 atoms): 46 to 80 s each on 8 vCPUs (AMD EPYC).", "CCSD(T) in a triple-zeta basis, and MP2 in a quadruple-zeta one, in the DFT code (1 atoms): 4 s on 4 vCPUs (AMD EPYC).", "PBE0-D3(BJ) single points of the two unrelaxed fragments, in the DFT code (7 atoms): 6 s on 4 vCPUs (AMD EPYC)."]}